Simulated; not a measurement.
{"material": "amorphous SiO₂/largely crystalline HfO₂ with an oxide layer of 50% Sc and 50% Te", "family": "dipole layers between amorphous silica and largely crystalline hafnia", "design": {"dopant": "Sc", "codopant": "Te", "share": 50}, "added_cations_1e14_per_cm2": {"Sc": 3.63, "Te": 3.63}, "method": "Learned potentials made this structure. NEP89 quenched the two films, and PET-MAD relaxed them, and then, with every mass set to 25 u, melted the middle of the stack at 5000 K, held it at 3200 K for 4.5 ps, cooled it to 1400 K in 9 ps and then to 100 K, and relaxed it. r²SCAN at 500 eV (PAW, Γ point, dipole correction) then relaxed it for up to 12 steps, towards 0.12 eV/Å. Atoms tagged 0 stayed where the potentials put them, and those tagged 2 moved as one body. The undoped stacks' and crystalline oxides' values were calculated beforehand in the DFT code, with the same PAW files. A threshold shift is the vacuum step of a blank, which is the same stack with a layer of HfO₂, less this stack's.", "check_against_measurements": "This method missed its check: for six elements, differences between mean shifts were 0.32 V off, where 0.25 was allowed and predicting no change gives 0.44. That supports a large change's direction, and not its size. The other quantities are unchecked. Measured with Sc alone, in other stacks: −0.05 V for a whole film of its oxide, with fixed charge taken out (Adachi et al., ECS Transactions 11(4), 157, 2007). No measured shift was compared for Te.", "limits": "There is no silicon channel, gate metal or fixed charge, and the layer was put at the interface by hand. The potentials have no explicit long-range electrostatics. PET-MAD's energies favour large dipoles more than r²SCAN's do, so it probably exaggerates differences between layers. The slab's free faces can set its gap. The melt's height is fixed by an assumed volume for each oxide, which the added thickness mostly repeats.", "note": "This is one small glass. Its step scatters from glass to glass by 0.6 to 1.2 V, depending on the layer, so only the mean of many is a prediction. A state's shares are as the DFT code divides it among the atoms, and another division would give other shares.", "zero_of_the_shifts": "The blank only adds HfO₂ to HfO₂, which should shift nothing, yet its vacuum step lies 0.26 ± 0.05 V from that of the stack with no layer, for an unknown cause. So the zero of these shifts is unsure by about that much, and those from the blank were mostly more negative than the measured ones.", "threshold_shift_of_all_cells_V": {"mean": -0.511, "standard_error": 0.065, "cells": 126, "mean_from_the_stack_with_no_layer": -0.248}, "r2SCAN": {"vacuum_step_hafnia_less_silica_eV": -0.85, "slab_gap_eV": 3.114, "highest_filled_state_shares": {"Si": 0.0, "O": 0.95, "Hf": 0.05, "Sc": 0.0, "Te": 0.0}, "lowest_empty_state_shares": {"Si": 0.0, "O": 0.43, "Hf": 0.01, "Sc": 0.02, "Te": 0.54}, "threshold_shift_V": -1.172, "largest_force_left_eV_per_angstrom": 0.092, "dopants": {"Sc": {"effective_coordination_number": 4.83, "oxygen_bond_angstrom": 2.061, "share_of_its_oxygens_on_Si": 0.22, "share_of_its_oxygens_on_Hf": 0.56}, "Te": {"effective_coordination_number": 2.94, "oxygen_bond_angstrom": 1.894, "share_of_its_oxygens_on_Si": 0.3, "share_of_its_oxygens_on_Hf": 0.1}}, "Si_O_Si_bridges": 45, "oxygens_on_one_Si": 7, "O_O_bonds": 0}, "structure_from_the_learned_potentials": {"cell_angstrom": [10.5, 10.5, 30.0], "elements": "Si O Si O Si O Si Si O O O Si O Si O O O Si O O O O Si O Si O O O O Si O O O O O O Si Si Si Si Si O O O O O Si O O O O O O O O O Si O O O Si Si O O O Si O Si O O Si Si O O Hf Hf O O Hf O Hf O O O O Hf Hf O Hf O Hf O O Hf O O O O O Hf O Hf O O O O Hf O O O O Hf O O Hf O O Hf Hf O O Hf O Hf Hf O Hf O O O Hf O O O Hf O O O O O O Hf Hf O O O O O O O O Sc O Sc Sc Sc O Te O O O Te Te Te O O", "tags": "0101000011111101111111011001100100101110100001111000001000010100110100101212211221211221122211122111212111112212111122111222121212212212221212221111111111111111111111", "positions_angstrom": [[3.743, 9.258, 7.585], [6.173, 2.33, 11.195], [0.996, 9.025, 6.744], [4.21, 4.013, 11.121], [5.669, 6.847, 7.752], [3.729, 0.395, 7.799], [1.188, 6.043, 6.425], [9.689, 3.949, 6.193], [8.397, 8.248, 12.798], [5.24, 5.224, 16.818], [10.371, 3.637, 13.403], [8.701, 0.974, 9.622], [1.414, 7.287, 10.308], [1.074, 2.546, 13.292], [6.398, 7.084, 9.177], [2.53, 3.213, 13.121], [9.244, 0.774, 15.926], [0.342, 0.785, 15.831], [0.364, 4.817, 10.285], [8.58, 10.051, 10.454], [8.62, 5.682, 13.823], [4.266, 5.06, 13.661], [3.985, 4.706, 6.546], [7.768, 0.705, 12.718], [3.389, 4.449, 12.477], [5.349, 4.508, 5.62], [6.988, 3.467, 7.454], [8.787, 2.136, 10.769], [10.012, 9.953, 12.559], [10.188, 5.199, 8.859], [9.614, 4.097, 7.82], [1.97, 9.613, 13.221], [8.946, 6.193, 9.143], [3.477, 3.138, 6.784], [6.533, 4.551, 9.816], [4.702, 2.614, 8.866], [8.88, 4.051, 13.993], [8.742, 6.699, 12.543], [5.401, 3.382, 10.19], [4.295, 1.884, 7.482], [7.623, 2.136, 11.922], [2.595, 9.152, 6.436], [4.532, 5.652, 7.796], [8.241, 4.316, 5.488], [0.747, 9.041, 8.355], [1.035, 1.489, 12.054], [0.983, 6.024, 11.2], [7.713, 6.199, 11.404], [2.26, 5.55, 12.031], [8.18, 1.117, 6.45], [0.695, 7.567, 6.077], [9.844, 1.242, 8.459], [0.072, 10.287, 6.256], [0.232, 5.026, 5.607], [1.531, 9.872, 10.674], [2.716, 5.594, 6.021], [6.854, 4.629, 6.302], [5.634, 1.477, 6.669], [7.288, 1.22, 8.86], [7.812, 3.321, 12.995], [9.772, 1.103, 6.808], [8.39, 9.771, 12.103], [5.046, 8.304, 7.249], [3.22, 8.6, 8.978], [10.32, 6.593, 12.167], [7.408, 5.961, 9.839], [6.85, 6.189, 6.812], [1.718, 8.684, 9.597], [0.929, 5.877, 8.036], [10.278, 2.436, 6.009], [0.976, 10.38, 12.093], [7.044, 1.832, 7.364], [4.222, 8.384, 20.832], [3.088, 3.13, 22.499], [5.438, 1.382, 19.195], [1.839, 6.622, 24.086], [5.942, 4.876, 24.51], [1.419, 6.6, 18.834], [2.71, 10.115, 20.393], [0.693, 4.873, 24.512], [1.84, 3.124, 24.086], [4.266, 1.486, 20.836], [8.337, 3.123, 22.5], [6.944, 8.423, 20.543], [8.787, 1.021, 18.448], [9.751, 8.372, 22.982], [7.089, 3.124, 24.086], [6.919, 1.419, 20.603], [2.891, 3.201, 20.414], [0.695, 8.373, 24.506], [4.502, 8.376, 22.982], [5.616, 10.126, 22.696], [4.261, 4.847, 20.694], [5.456, 4.995, 18.826], [0.966, 9.735, 15.848], [0.694, 1.374, 24.509], [8.336, 6.627, 22.499], [9.525, 1.382, 20.816], [1.005, 10.107, 19.026], [5.462, 8.412, 19.12], [3.136, 4.878, 24.458], [8.01, 6.626, 20.359], [0.365, 6.621, 22.696], [1.479, 3.304, 18.822], [9.43, 3.41, 18.723], [1.757, 1.456, 20.544], [8.141, 10.169, 20.238], [9.498, 8.382, 20.885], [0.367, 3.124, 22.696], [3.086, 10.124, 22.498], [9.433, 6.49, 18.944], [9.752, 4.872, 22.983], [1.711, 4.91, 20.755], [8.616, 3.654, 15.522], [0.257, 1.527, 19.103], [1.711, 8.338, 20.658], [8.386, 1.378, 24.458], [1.838, 10.123, 24.083], [0.174, 8.23, 19.25], [2.79, 7.617, 15.069], [6.6, 10.213, 18.789], [9.752, 1.375, 22.982], [5.944, 1.374, 24.511], [7.088, 6.625, 24.085], [8.06, 3.129, 20.329], [3.136, 8.374, 24.456], [2.874, 6.646, 20.38], [3.136, 1.376, 24.451], [6.953, 4.836, 20.419], [8.383, 4.876, 24.454], [4.502, 4.876, 22.983], [9.47, 4.815, 20.894], [8.387, 8.375, 24.458], [8.336, 10.126, 22.5], [0.26, 4.958, 19.335], [5.616, 3.125, 22.697], [3.087, 6.625, 22.499], [5.945, 8.377, 24.509], [6.723, 3.062, 18.572], [0.363, 10.123, 22.696], [4.1, 10.185, 18.925], [4.504, 1.374, 22.98], [7.09, 10.125, 24.087], [5.615, 6.626, 22.695], [6.364, 9.289, 12.021], [0.968, 1.568, 17.108], [3.95, 1.685, 16.035], [6.704, 6.652, 18.727], [5.944, 7.38, 14.439], [2.455, 4.508, 16.139], [8.955, 9.091, 18.57], [7.971, 9.988, 17.088], [0.998, 1.602, 14.602], [8.256, 2.535, 17.123], [3.808, 5.702, 15.492], [2.648, 2.9, 17.069], [6.63, 1.211, 16.454], [5.147, 8.693, 13.254], [5.185, 10.093, 14.626], [8.375, 8.386, 15.845], [4.089, 3.039, 18.684], [5.452, 1.476, 15.0], [1.207, 8.385, 14.513], [7.01, 7.133, 16.158], [6.02, 8.504, 17.011], [4.194, 6.716, 18.862]]}, "structure_after_r2SCAN": {"cell_angstrom": [10.5, 10.5, 30.0], "elements": "Si O Si O Si O Si Si O O O Si O Si O O O Si O O O O Si O Si O O O O Si O O O O O O Si Si Si Si Si O O O O O Si O O O O O O O O O Si O O O Si Si O O O Si O Si O O Si Si O O Hf Hf O O Hf O Hf O O O O Hf Hf O Hf O Hf O O Hf O O O O O Hf O Hf O O O O Hf O O O O Hf O O Hf O O Hf Hf O O Hf O Hf Hf O Hf O O O Hf O O O Hf O O O O O O Hf Hf O O O O O O O O Sc O Sc Sc Sc O Te O O O Te Te Te O O", "tags": "0101000011111101111111011001100100101110100001111000001000010100110100101212211221211221122211122111212111112212111122111222121212212212221212221111111111111111111111", "positions_angstrom": [[3.743, 9.258, 7.585], [6.204, 2.421, 11.209], [0.996, 9.025, 6.744], [4.254, 4.142, 11.006], [5.669, 6.847, 7.752], [3.729, 0.395, 7.799], [1.188, 6.043, 6.425], [9.689, 3.949, 6.193], [8.509, 8.374, 12.798], [5.476, 5.596, 16.62], [10.517, 3.822, 13.203], [8.71, 1.024, 9.615], [1.436, 7.318, 10.257], [1.198, 2.702, 13.105], [6.398, 7.084, 9.177], [2.678, 3.326, 13.001], [9.438, 1.028, 15.771], [0.531, 1.04, 15.701], [0.38, 4.843, 10.282], [8.634, 10.132, 10.456], [8.708, 5.828, 13.755], [4.407, 5.255, 13.494], [3.985, 4.706, 6.546], [7.853, 0.878, 12.724], [3.486, 4.598, 12.377], [5.349, 4.508, 5.62], [6.988, 3.467, 7.454], [8.804, 2.243, 10.696], [10.053, 10.142, 12.54], [10.188, 5.199, 8.859], [9.614, 4.097, 7.82], [2.036, 9.831, 13.123], [8.946, 6.193, 9.143], [3.477, 3.138, 6.784], [6.603, 4.566, 9.79], [4.702, 2.614, 8.866], [9.051, 4.224, 13.856], [8.798, 6.838, 12.487], [5.438, 3.43, 10.151], [4.295, 1.884, 7.482], [7.689, 2.27, 11.888], [2.595, 9.152, 6.436], [4.532, 5.652, 7.796], [8.241, 4.316, 5.488], [0.747, 9.041, 8.355], [1.111, 1.65, 11.864], [1.008, 6.075, 11.163], [7.725, 6.329, 11.388], [2.304, 5.652, 11.983], [8.18, 1.117, 6.45], [0.695, 7.567, 6.077], [9.844, 1.242, 8.459], [0.072, 10.287, 6.256], [0.232, 5.026, 5.607], [1.527, 9.942, 10.613], [2.716, 5.594, 6.021], [6.854, 4.629, 6.302], [5.634, 1.477, 6.669], [7.288, 1.22, 8.86], [7.932, 3.48, 12.923], [9.772, 1.103, 6.808], [8.401, 9.897, 12.103], [5.046, 8.304, 7.249], [3.22, 8.6, 8.978], [10.36, 6.704, 12.091], [7.428, 5.993, 9.843], [6.85, 6.189, 6.812], [1.723, 8.722, 9.59], [0.929, 5.877, 8.036], [10.278, 2.436, 6.009], [0.998, 10.542, 12.006], [7.044, 1.832, 7.364], [4.45, 8.825, 20.593], [3.336, 3.569, 22.26], [5.68, 1.789, 18.966], [2.088, 7.06, 23.847], [6.191, 5.315, 24.27], [1.68, 7.02, 18.582], [2.951, 10.533, 20.168], [0.941, 5.311, 24.273], [2.088, 3.563, 23.847], [4.501, 1.908, 20.599], [8.586, 3.562, 22.261], [7.18, 8.817, 20.301], [9.023, 1.389, 18.288], [10.0, 8.811, 22.742], [7.338, 3.563, 23.847], [7.158, 1.835, 20.381], [3.134, 3.618, 20.183], [0.943, 8.811, 24.267], [4.75, 8.815, 22.742], [5.865, 10.564, 22.457], [4.506, 5.261, 20.458], [5.7, 5.386, 18.631], [1.162, 9.989, 15.779], [0.943, 1.813, 24.27], [8.585, 7.066, 22.26], [9.765, 1.822, 20.6], [1.248, 10.528, 18.817], [5.692, 8.839, 18.899], [3.384, 5.316, 24.219], [8.281, 7.053, 20.113], [0.614, 7.059, 22.457], [1.72, 3.705, 18.594], [9.669, 3.8, 18.512], [1.997, 1.882, 20.334], [8.384, 10.588, 20.013], [9.746, 8.806, 20.642], [0.616, 3.563, 22.456], [3.334, 10.562, 22.259], [9.693, 6.902, 18.69], [10.0, 5.311, 22.744], [1.954, 5.335, 20.506], [8.913, 3.876, 15.396], [0.503, 1.941, 18.909], [1.948, 8.752, 20.425], [8.635, 1.816, 24.218], [2.087, 10.561, 23.844], [0.428, 8.65, 19.006], [2.987, 7.943, 14.924], [6.836, 10.617, 18.575], [10.001, 1.814, 22.743], [6.192, 1.813, 24.272], [7.336, 7.064, 23.846], [8.302, 3.549, 20.122], [3.385, 8.813, 24.217], [3.113, 7.069, 20.142], [3.384, 1.815, 24.212], [7.203, 5.269, 20.183], [8.632, 5.314, 24.215], [4.75, 5.314, 22.743], [9.722, 5.256, 20.648], [8.636, 8.814, 24.219], [8.584, 10.565, 22.261], [0.508, 5.37, 19.088], [5.864, 3.564, 22.458], [3.335, 7.064, 22.26], [6.193, 8.816, 24.27], [6.961, 3.463, 18.366], [0.612, 10.562, 22.457], [4.333, 10.602, 18.693], [4.752, 1.813, 22.741], [7.338, 10.564, 23.848], [5.864, 7.065, 22.456], [6.579, 9.464, 11.965], [1.164, 1.929, 16.902], [4.152, 2.017, 15.856], [6.987, 7.049, 18.445], [6.009, 7.669, 14.362], [2.683, 4.872, 15.936], [9.185, 9.472, 18.344], [8.162, 10.311, 16.878], [1.137, 1.753, 14.397], [8.471, 2.855, 16.989], [4.046, 6.054, 15.29], [2.862, 3.266, 16.863], [6.806, 1.57, 16.277], [5.284, 8.968, 13.177], [5.358, 10.418, 14.456], [8.574, 8.672, 15.684], [4.331, 3.448, 18.45], [5.638, 1.79, 14.823], [1.349, 8.634, 14.452], [7.223, 7.435, 16.068], [6.242, 8.873, 16.804], [4.466, 7.124, 18.651]]}, "run_times": ["melt and quench of 2 cells with the learned potential PET-MAD, 64 runs (166 atoms): 2,055 to 4,814 s each on 4 vCPUs (AMD EPYC, Intel Xeon).", "r²SCAN relaxation, 128 runs (166 atoms): 116 to 928 s each on 16 vCPUs (AMD EPYC, Intel Xeon).", "HSE06 single point, 4 runs (166 atoms): 445 to 542 s each on 16 vCPUs (AMD EPYC)."]}